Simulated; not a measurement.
{"formula": "SrPdV2O8", "space_group": "P-3m1", "property": "phonon spectrum", "method": {"name": "harmonic phonons by finite displacements in r²SCAN", "program": "Our DFT code for the forces and phonopy 4.13 for the interpolation, with our own scripts for the force constants and sums", "known_error": "In our tests of r²SCAN, 11 of 136 crystals with a measured structure had an imaginary mode, and in 7 crystals whose lowest mode was at 20i to 73i cm⁻¹, VASP's lay within 9 cm⁻¹ of it."}, "notes": ["The force constants are from frozen waves at 4 distinct wavevectors, on a superlattice that is at least 10 Å across.", "The LO–TO splitting is from Born charges and ε∞ found by perturbation theory in our DFT code with r²SCAN.", "The optical frequencies at Γ are without the shift of the longitudinal modes.", "The zone's boundary is listed only where a wave doubles the cell.", "The dispersion's lines are in the reciprocal axes of the conventional cell, and run from Γ up to the wave that doubles the primitive cell. A point with * is interpolated, which is least sure for the lowest branches, and can make a real mode imaginary. At ζ = 0 the longitudinal modes have their shift for that direction.", "A negative frequency is an imaginary one.", "The remaining notes are on the crystal's structure and ground state.", "In our tests on compounds of Rh, Ir, Pd, Pt or Au with oxygen or a halogen, the gap in r²SCAN was typically 30 to 50% narrower than HSE06's, which may itself be too wide."], "caution": "Some of these results are doubtful; see the notes after them.", "structure": {"cell": {"a": 5.498, "c": 6.756}, "sites": [["Sr", "1a", 0, 0, 0], ["Pd", "1b", 0, 0, 0.5], ["V", "2d", "1/3", "2/3", 0.2482], ["O", "2d", "1/3", "2/3", 0.0063], ["O", "6i", 0.1583, 0.8417, 0.3158]], "relaxed_in": "r²SCAN", "starting_structure": "a calculated one from the Alexandria database"}, "values": {"has_imaginary_modes": true, "most_imaginary_frequency_cm-1": -90, "most_imaginary_at": "Γ", "highest_frequency_cm-1": 991, "optical_frequencies_at_gamma_cm-1": [-90, 14, 14, 95, 95, 161, 175, 187, 187, 204, 204, 216, 275, 275, 287, 346, 346, 356, 356, 382, 415, 415, 427, 448, 448, 760, 760, 880, 880, 888, 945, 957, 964], "highest_longitudinal_frequency_at_gamma_cm-1": 991, "frequencies_at_zone_boundary_cm-1": {"A": [-90, -77, -77, 64, 64, 97, 123, 123, 159, 161, 161, 161, 207, 207, 226, 280, 285, 285, 345, 345, 360, 360, 375, 403, 403, 441, 454, 454, 762, 762, 879, 879, 942, 942, 967, 990], "L": [-81, 58, 68, 78, 97, 138, 142, 173, 182, 197, 208, 228, 232, 239, 245, 254, 267, 273, 285, 297, 332, 355, 361, 392, 418, 419, 450, 485, 767, 802, 879, 894, 918, 944, 956, 967], "M": [-25, 8, 47, 70, 78, 143, 150, 154, 187, 204, 206, 232, 232, 234, 248, 256, 270, 277, 284, 289, 331, 358, 371, 390, 403, 440, 460, 471, 766, 797, 880, 913, 915, 948, 953, 968]}, "dispersion_cm-1": {"(ζ, 0, 0)": {"ζ = 0": [-90, 0, 0, 0, 14, 42, 95, 95, 161, 175, 187, 188, 204, 204, 216, 275, 287, 300, 346, 346, 356, 362, 382, 415, 415, 427, 448, 448, 760, 881, 881, 888, 945, 950, 957, 964], "ζ = 1/4*": [-23, 15, 16, 59, 62, 107, 124, 155, 160, 177, 188, 189, 210, 210, 214, 277, 281, 297, 329, 337, 344, 359, 375, 385, 404, 439, 458, 462, 764, 831, 880, 901, 930, 953, 957, 967], "ζ = 1/2": [-25, 8, 47, 70, 78, 143, 150, 154, 187, 204, 206, 232, 232, 234, 248, 256, 270, 277, 284, 289, 331, 358, 371, 390, 403, 440, 460, 471, 766, 797, 880, 913, 915, 948, 953, 968]}, "(ζ, ζ, 0)": {"ζ = 0": [-90, 0, 0, 0, 14, 42, 95, 95, 161, 175, 187, 188, 204, 204, 216, 275, 287, 300, 346, 346, 356, 362, 382, 415, 415, 427, 448, 448, 760, 881, 881, 888, 945, 950, 957, 964], "ζ = 1/3*": [-36, 35, 35, 125, 125, 133, 174, 174, 176, 201, 205, 205, 226, 226, 230, 258, 262, 262, 319, 328, 328, 335, 358, 358, 436, 452, 452, 464, 801, 809, 809, 925, 925, 950, 950, 962], "ζ = 1/2": [-25, 8, 47, 70, 78, 143, 150, 154, 187, 204, 206, 232, 232, 234, 248, 256, 270, 277, 284, 289, 331, 358, 371, 390, 403, 440, 460, 471, 766, 797, 880, 913, 915, 948, 953, 968]}, "(0, 0, ζ)": {"ζ = 0": [-90, 0, 0, 0, 14, 14, 95, 95, 161, 187, 187, 198, 204, 204, 216, 275, 275, 288, 346, 346, 356, 356, 382, 415, 415, 433, 448, 448, 760, 760, 881, 881, 941, 945, 964, 991], "ζ = 1/4*": [-90, -59, -59, 43, 43, 62, 113, 113, 161, 174, 174, 180, 206, 206, 222, 280, 280, 284, 345, 345, 358, 358, 378, 409, 409, 437, 451, 451, 761, 761, 880, 880, 941, 944, 965, 991], "ζ = 1/2": [-90, -77, -77, 64, 64, 97, 123, 123, 159, 161, 161, 161, 207, 207, 226, 280, 285, 285, 345, 345, 360, 360, 375, 403, 403, 441, 454, 454, 762, 762, 879, 879, 942, 942, 967, 990]}}, "density_of_states": {"bin_width_cm-1": 50, "percent_of_modes": [3, 6, 6, 11, 11, 10, 7, 8, 6, 5, 0, 0, 0, 0, 0, 3, 3, 3, 6, 7], "percent_imaginary": 3.6}, "mean_frequency_cm-1": null, "zero_point_energy_meV_per_atom": null, "vibrational_entropy_J_per_K_mol_atoms": null, "isochoric_heat_capacity_J_per_K_mol_atoms": null}, "ground_state": {"method": "r²SCAN", "program": "our DFT code", "energy_above_hull_meV_per_atom": 70, "magnetic_order": "none"}, "notes_on_the_results": {"notes": ["There are imaginary modes at 4 of the 4 wavevectors that were calculated. The lowest calculated mode is 90i cm⁻¹ at Γ. It has 100% of its kinetic energy on O, and moves the atoms mostly perpendicular to c. O moves furthest. So the crystal would distort at 0 K, unless zero-point motion prevents it. Heat can make such a structure stable, which harmonic phonons can't show.", "The sums over the modes don't count as values, since they need every mode to be real. With every imaginary mode, which is 3.6% of all, taken as a real one of the same size, the sums over the zone give a mean frequency of 388 cm⁻¹, a zero-point energy of 72.2 meV per atom, and at 298 K an entropy of 22.0 and a heat capacity of 18.4 J/(K·mol of atoms). The lowest gap in the spectrum runs from 248 to 254 cm⁻¹."]}, "run_times": {"this_property": ["Our DFT code, r²SCAN single point, 13 runs (12 atoms, 144 k-points): 12 to 43 s each on 4 vCPUs (Intel Xeon), summing to 7.7 min.", "Our DFT code, r²SCAN single point, 29 runs (24 atoms, 72 k-points): 10 to 46 s each on 16 vCPUs, summing to 12 min.", "Our DFT code, r²SCAN DFPT permittivity and Born charges with their ground state (12 atoms, 100 k-points, further k-points of its own for the field's response): 14 s on 16 vCPUs (Intel Xeon).", "phonopy, phonon spectrum and thermal properties from given force constants (12 atoms): 8 s on 4 vCPUs (Intel Xeon).", "phonopy, phonon density of states from given force constants (12 atoms): 4 s on 4 vCPUs (Intel Xeon).", "phonopy, phonon dispersion from given force constants (12 atoms): 2 s on 4 vCPUs (Intel Xeon).", "Together these used 3.7 vCPU-hours."]}}